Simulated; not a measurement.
{"formula": "ScFe2", "space_group": "Fd-3m", "property": "optical response and colour of a metal", "method": {"name": "r²SCAN", "program": "dft", "known_error": "In our tests on 21 metals, its reflectance near 633 nm missed the measured one by 4 percentage points in the median, but by 19 to 28 in copper, TiN and AuAl₂, and in an earlier test by 38 in VN."}, "notes": ["The spectrum is that of independent particles, without local fields or spin–orbit coupling. The free electrons' damping isn't calculated, but taken as 0.1 eV. The transitions between bands are smeared by 0.1 eV, and their lifetimes, which would smooth peaks and dips, are left out.", "A reflectance is a flat surface's at normal incidence, and the colour is that of its mirror reflection in daylight. They and ε are means over polarisations. The film is free-standing and has that mean ε, and the sunlight is AM1.5G. The sphere is far smaller than the wavelength, and a value for a range is a mean over photon energy. The dip is the lowest clear local minimum from 390 to 750 nm, and its place is only rough.", "These are the figures of the magnetic order that is given, and can change much with that order. The plasma energy and colour can be far off if the moments are false.", "The lowest plasmon is taken as the first energy at which ε₁ rises through zero with an ε₂ under 2, or under 5 if that zero is sharp. The strongest peak of energy loss can lie far higher. Over 8 eV ε₁ often grazes zero, so the plasmon can be many eV wide, and another zero could have counted. Its energy hasn't been tested against measurement.", "The remaining notes are on the crystal's structure and ground state.", "r²SCAN can give a metal moments that are too large, or that the real one lacks, and can choose the wrong order."], "structure": {"origin_choice": 2, "cell": {"a": 7.04}, "sites": [["Sc", "8a", 0.125, 0.125, 0.125], ["Fe", "16d", 0.5, 0.5, 0.5]], "relaxed_in": "r²SCAN", "starting_structure": "a measured one from the Crystallography Open Database"}, "values": {"unscreened_plasma_energy_of_free_electrons_eV": 3.61, "lowest_plasmon_eV": 9.21, "interband_onset_eV": null, "reflectance_percent": {"450 nm": 53, "550 nm": 58, "633 nm": 61, "650 nm": 61}, "permittivity_at_633_nm": {"ε1": -3.7, "ε2": 28}, "dip_in_reflectance": {"wavelength_nm": 390, "reflectance_percent": 45}, "interband_ε2": {"0.5 eV": 46, "0.75 eV": 45, "1 eV": 41, "1.25 eV": 27, "1.5 eV": 26, "2 eV": 26, "3 eV": 13, "5 eV": 9.7}, "plasmonic_quality_−ε1/ε2_at_633_nm": 0.13, "colour_CIELAB": {"L*": 81, "a*": 3, "b*": 6, "C*": 6}, "sunlight_absorbed_by_an_opaque_piece_percent": 42, "daylight_through_a_10_nm_film_percent": 22, "absorption_of_a_small_sphere_in_water_um2_per_um3": {"400 to 700 nm": 15, "700 to 1350 nm": 4.7}, "mean_interband_ε2_from_800_to_2500_nm": 36}, "ground_state": {"method": "r²SCAN", "program": "dft", "energy_above_hull_meV_per_atom": 0, "magnetic_order": "ferrimagnetic"}, "notes_on_the_results": {"notes": ["The mean ε₁ first rises through zero at 0.59 eV, but with an ε₂ of 49 that is too damped to count as a plasmon. The lowest zero that is sharp, or has little loss, is the plasmon at 9.21 eV.", "Up to 8 eV, the mean ε₂ of the transitions between bands has a local peak of 16 at 3.4 eV. It is already over 1 at 0.3 eV, the lowest energy that is looked at, so no onset is given. A clear window, in which it stays under 1 just above the plasmon, is looked for only where the plasmon lies under 5 eV.", "Between 0.5 and 5 eV, a small sphere of it in water absorbs with its most prominent peak at 3.08 eV, where its cross-section for each volume is 25 μm² per μm³ and ε is −0.48 + 12i. By 5 eV that cross-section has risen further, to 55. The sphere's plasmon needs ε₁ near −3.5 and a small ε₂."]}, "run_times": {"this_property": ["r²SCAN single point with independent-particle optics (6 atoms, 1,024 k-points, 58 empty bands, spin-polarised): 2.6 min on 4 vCPUs (AMD EPYC)."]}}